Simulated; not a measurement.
{"subject": "HfS₂ with As on 1.04% of the S sites (3.1×10²⁰ cm⁻³)", "series": ["Dopants on 1.04% of the S sites of HfS₂ (3.1×10²⁰ cm⁻³)", "As on S in HfS₂"], "host": {"name": "HfS₂", "space_group": "P-3m1", "conventional_vectors_ang": {"a": [1.815, -3.144, 0.0], "b": [1.815, 3.144, 0.0], "c": [0.0, 0.0, 5.88]}, "about": "Its lattice was relaxed beforehand in our DFT code, with r²SCAN+rVV10. It's the bulk layered crystal, and not a monolayer. Where the cell has several layers, only one holds a dopant.", "conduction_edge_at": "L", "valence_edge_at": "a point 0.17 Å⁻¹ from Γ"}, "cell": {"about": "One neutral dopant in a periodic cell with the undoped lattice, so the dopants form an ordered array, all of them substitutional, with no pairs, clusters or compensating defects. It doesn't show whether so much can be dissolved, or how much of it would be active in a real sample. In particular, one neutral dopant can't form a negative DX centre by taking another's electron.", "formula": "Hf48S95As", "nearest_dopants_apart_ang": 14.5, "vectors_ang": [[7.261, 12.576, 0.0], [-7.261, 12.576, 0.0], [0.0, 0.0, 17.64]]}, "structure": {"method": "r²SCAN+rVV10 in VASP 6.6.1 (our patched build), on a k-mesh of 3×3×3, through Γ, with our own optimiser. PBEsol first relaxed 6 starts with no symmetry in a cell of 72 atoms: the dopant on its site, with its neighbours moved out or in, with a bond broken in either of two ways, and shaken. r²SCAN+rVV10 then relaxed the lowest few there, each with the symmetry that it nearly had, and the best once more with no symmetry and a bond stretched. The lowest, and up to three others that might be lower at this concentration, were then relaxed in this cell. A form with less symmetry is taken only if it's lower by about 0.03 eV. In r²SCAN+rVV10, a dopant whose valence differs from the replaced atom's began with a moment, and unless one is given lost it, or was lower without it. A hybrid's own relaxation, which wasn't run, might trap a carrier that this leaves free.", "site": "S site, beside 3 Hf", "point_group": "3m", "keeps_the_site's_symmetry": true, "dopant's_move_ang": 0.17, "bonds_ang": ["Hf 2.660", "Hf 2.660", "Hf 2.660"], "moment_bohr_magnetons": 1.0, "the_replaced_atom's_bonds_ang": ["Hf 2.539", "Hf 2.539", "Hf 2.539"], "atoms_near_the_dopant_ang": ["As 0.000 0.000 0.000", "Hf 0.000 -2.139 -1.581", "Hf -1.853 1.070 -1.581", "Hf 1.853 1.070 -1.581", "S 0.000 2.085 2.840", "S 1.806 -1.043 2.840", "S -1.806 -1.043 2.840", "S 0.000 2.075 -2.993", "S 1.797 -1.038 -2.993", "S -1.797 -1.038 -2.993", "S -1.827 3.177 -0.157", "S 1.838 -3.171 -0.157", "S 1.827 3.177 -0.157", "S 3.665 -0.006 -0.157", "S -1.838 -3.171 -0.157", "S -3.665 -0.006 -0.157"]}, "lattice_strain": {"method": "r²SCAN+rVV10 in VASP 6.6.1 (our patched build): the doped cell's stress, less the undoped cell's and corrected for the plane waves' cutoff and the forces left on its atoms, over the host's stiffness. This is the strain that would free the cell, to first order, averaged over the dopant's orientations. It includes the free carriers' own effect. The bands below are at the undoped lattice, and the gap's further change is the undoped host's under this strain, in r²SCAN+rVV10.", "known_error": "Against measured lattices, for 17 dopants in Si, Ge, diamond, GaAs, GaSb and two oxides, the median error in the strain over the dopants' density was 0.25 Å³, or 9%, with every sign right, which passed our check. In those oxides, Nb's in SrTiO₃ was 1% too large, and Sn's in In₂O₃ 37% too small. It has no layered host.", "mean_linear_strain_percent": -0.007, "by_axis_percent": {"across c": 0.088, "along c": -0.197}, "linear_strain_over_the_dopants'_density_ang3": -0.22, "gap's_further_change_eV": -0.003}, "bands": {"method": "Each method is a self-consistent run in VASP 6.6.1 (our patched build) on the structure above, with a Gaussian smearing of 0.08 eV and no spin–orbit coupling. Our own script unfolds its orbitals by projecting them on the host's Bloch states. A doped cell's band edge is where most of the weight of the host's edge state has gone, so the dopant's own states may lie in the gap beyond it. Where the dopant splits degenerate states, an edge or valley is the mean of those that fold onto one k-point of the cell. Changes are from the same cell with no dopant, and an edge's own shift is against the mean potential at the cores of the host's atoms beyond the dopant's neighbours. A share on an atom is that of the weight within all the atoms' spheres. Carriers count as free where over half of their orbital (or 35%, if that gives a whole number of them) lies on the host's few states nearest the edge, or nearly all on its nearest dozen, and the edge itself holds some. Two filled orbitals that share one such state evenly count as one. The plane waves reach 330 eV, with the PAW files As_GW, Hf_pv and S_GW. Levels are from the doped cell's valence edge, and their ranges are over the k-points that were run. The dopant's own are the states with over a quarter of their weight on it, within the energies that were looked at. For these levels, an edge that isn't well defined is taken as the undoped cell's, aligned by the potential at the cores, or, in a cell with no free carriers or partly filled band, as its lowest empty level, if that is higher.", "known_error": "Which of a dopant's carriers are bound, and its own levels, weren't checked against measurements, and one dopant in a cell can't be a mixture of charge states. Mo on 6.25% of In₂O₃'s In sites has no free electrons here in HSE06, though measured Mo-doped films have 2 to 5×10²⁰ cm⁻³. In our tests on F in ZnO and Al in Si, a cutoff of 620 eV with finer grids moved the meta-GGAs' change of gap, Fermi level and mass by at most 1%. For Al in 54 atoms of Si, a finer k-mesh moved HSE06's by 3%, 1% and under 1%. The array's shape matters. For 147 dopants in two shapes of cell, scaled to one concentration, r²SCAN's change of gap differed by a median of 0.012 eV (28% of it), and for one in ten by over 0.04 eV, or more than its own size.", "r²SCAN, a meta-GGA": {"k_mesh": "3×3×3, through Γ", "spin": "It was started with a moment, and the array's moments are all parallel. An edge's level is the two spins' mean.", "outcome": "It gives no free carriers.", "moment_bohr_magnetons": {"cell": 1.0, "in_the_dopant's_sphere": 0.28, "in_its_neighbours'": 0.05}, "undoped_gap_eV": 1.388, "conduction_edge": {"shift_eV": 0.009, "weight_kept_percent": 100, "on_the_dopant_percent": 0.1, "split_in_the_minority_spin_between": [{"shift_eV": -0.005, "weight_percent": 91}, {"shift_eV": 0.191, "weight_percent": 7}], "minority_spin_over_majority_eV": 0.004}, "valence_edge": {"note": "It isn't well defined, since the dopant spreads its weight over levels that lie well apart.", "split_in_the_minority_spin_between": [{"shift_eV": -0.087, "weight_percent": 47}, {"shift_eV": 0.038, "weight_percent": 31}, {"shift_eV": 0.653, "weight_percent": 14}]}, "gap_between_the_cell's_filled_and_empty_bands_at_the_k_points_run_eV": 0.367, "valence_band_at_the_level_that_one_hole_for_each_dopant_would_reach": {"slope_over_the_undoped_band's": 0.92, "at_each_pair_of_k_points": [0.95, 0.9], "with_only_the_seven_nearest_put_down_to_the_array": 0.78, "with_the_array's_own_slowing": 0.75, "weight_kept_percent": 76, "on_the_dopant_percent": 6.6, "mostly_in_its_shell": "p", "on_the_replaced_atom_when_undoped_percent": 1.0}, "impurity_bands_in_the_gap": [{"spin": "majority", "mean_eV": 0.06, "range_eV": [-0.01, 0.17], "filled_percent": 100, "on_the_dopant_percent": 20, "on_its_neighbours_percent": 10, "can_hold_electrons": 1}, {"spin": "minority", "mean_eV": 0.13, "range_eV": [0.01, 0.25], "filled_percent": 100, "on_the_dopant_percent": 26, "on_its_neighbours_percent": 16, "can_hold_electrons": 1}, {"spin": "minority", "mean_eV": 0.64, "range_eV": [0.61, 0.67], "filled_percent": 0, "on_the_dopant_percent": 33, "on_its_neighbours_percent": 21, "can_hold_electrons": 1}], "dopant's_own_levels": [{"shell": "p", "lies": "in the gap", "spin": "minority", "mean_eV": 0.09, "range_eV": [0.0, 0.14], "filled_percent": 100, "on_the_dopant_percent": 27}, {"shell": "p", "lies": "in the gap", "spin": "minority", "mean_eV": 0.64, "range_eV": [0.61, 0.67], "filled_percent": 0, "on_the_dopant_percent": 33}], "energies_looked_at_eV": [-1.1, 2.5]}, "TASK, a meta-GGA made for band gaps": {"k_mesh": "3×3×3, through Γ", "spin": "It was started with a moment, and the array's moments are all parallel. An edge's level is the two spins' mean.", "outcome": "It gives no free carriers.", "moment_bohr_magnetons": {"cell": 1.0, "in_the_dopant's_sphere": 0.33, "in_its_neighbours'": 0.04}, "undoped_gap_eV": 1.941, "gap_change_eV": -0.016, "conduction_edge": {"shift_eV": 0.007, "weight_kept_percent": 100, "on_the_dopant_percent": 0.1, "minority_spin_over_majority_eV": 0.004}, "valence_edge": {"shift_eV": 0.024, "weight_kept_percent": 63, "on_the_dopant_percent": 9.1, "split_in_the_majority_spin_between": [{"shift_eV": -0.175, "weight_percent": 8}, {"shift_eV": -0.007, "weight_percent": 18}, {"shift_eV": 0.105, "weight_percent": 63}], "minority_spin_over_majority_eV": -0.162}, "gap_between_the_cell's_filled_and_empty_bands_at_the_k_points_run_eV": 0.536, "valence_band_at_the_level_that_one_hole_for_each_dopant_would_reach": {"slope_over_the_undoped_band's": 0.92, "at_each_pair_of_k_points": [0.94, 0.91], "with_only_the_seven_nearest_put_down_to_the_array": 0.79, "with_the_array's_own_slowing": 0.74, "weight_kept_percent": 75, "on_the_dopant_percent": 7.9, "mostly_in_its_shell": "p", "on_the_replaced_atom_when_undoped_percent": 1.0}, "impurity_bands_in_the_gap": [{"spin": "minority", "mean_eV": 0.15, "range_eV": [0.06, 0.3], "filled_percent": 100, "on_the_dopant_percent": 30, "on_its_neighbours_percent": 18, "can_hold_electrons": 2}, {"spin": "minority", "mean_eV": 0.86, "range_eV": [0.84, 0.87], "filled_percent": 0, "on_the_dopant_percent": 37, "on_its_neighbours_percent": 23, "can_hold_electrons": 1}], "dopant's_own_levels": [{"shell": "p", "lies": "in the gap", "spin": "minority", "mean_eV": 0.16, "range_eV": [0.07, 0.3], "filled_percent": 100, "on_the_dopant_percent": 30}, {"shell": "p", "lies": "in the gap", "spin": "minority", "mean_eV": 0.86, "range_eV": [0.84, 0.87], "filled_percent": 0, "on_the_dopant_percent": 37}], "energies_looked_at_eV": [-1.1, 3.0], "notes": ["The cell's own gap is narrower than that between these edges, since other states lie between them."]}, "LAK, a meta-GGA made for gaps and bonding": {"k_mesh": "3×3×3, through Γ", "spin": "It was started with a moment, and the array's moments are all parallel. An edge's level is the two spins' mean.", "outcome": "It gives no free carriers.", "moment_bohr_magnetons": {"cell": 1.0, "in_the_dopant's_sphere": 0.3, "in_its_neighbours'": 0.06}, "undoped_gap_eV": 1.62, "conduction_edge": {"shift_eV": 0.007, "weight_kept_percent": 99, "on_the_dopant_percent": 0.1, "minority_spin_over_majority_eV": 0.004}, "valence_edge": {"note": "It isn't well defined, since the dopant spreads its weight over levels that lie well apart.", "split_in_the_minority_spin_between": [{"shift_eV": -0.076, "weight_percent": 57}, {"shift_eV": 0.05, "weight_percent": 27}, {"shift_eV": 0.941, "weight_percent": 9}]}, "gap_between_the_cell's_filled_and_empty_bands_at_the_k_points_run_eV": 0.672, "valence_band_at_the_level_that_one_hole_for_each_dopant_would_reach": {"slope_over_the_undoped_band's": 0.93, "at_each_pair_of_k_points": [0.95, 0.92], "with_only_the_seven_nearest_put_down_to_the_array": 0.83, "with_the_array's_own_slowing": 0.79, "weight_kept_percent": 80, "on_the_dopant_percent": 6.2, "mostly_in_its_shell": "p", "on_the_replaced_atom_when_undoped_percent": 1.0}, "impurity_bands_in_the_gap": [{"spin": "majority", "mean_eV": 0.05, "range_eV": [0.0, 0.13], "filled_percent": 100, "on_the_dopant_percent": 20, "on_its_neighbours_percent": 10, "can_hold_electrons": 1}, {"spin": "minority", "mean_eV": 0.13, "range_eV": [0.03, 0.24], "filled_percent": 100, "on_the_dopant_percent": 28, "on_its_neighbours_percent": 17, "can_hold_electrons": 1}, {"spin": "minority", "mean_eV": 0.93, "range_eV": [0.91, 0.95], "filled_percent": 0, "on_the_dopant_percent": 34, "on_its_neighbours_percent": 26, "can_hold_electrons": 1}], "dopant's_own_levels": [{"shell": "p", "lies": "in the gap", "spin": "minority", "mean_eV": 0.1, "range_eV": [0.01, 0.24], "filled_percent": 100, "on_the_dopant_percent": 28}, {"shell": "p", "lies": "in the gap", "spin": "minority", "mean_eV": 0.93, "range_eV": [0.91, 0.95], "filled_percent": 0, "on_the_dopant_percent": 34}], "energies_looked_at_eV": [-1.1, 2.7]}, "no_result": {"HSE06": "It wasn't run in this cell."}, "agreement": "The methods agree on the number of free carriers."}, "run_times": ["PBEsol relaxation of a doped cell in VASP, 6 runs (72 atoms): 640 to 1,243 s each on 8 vCPUs (AMD EPYC, Intel Xeon).", "r²SCAN+rVV10 relaxation of a doped cell in VASP, 3 runs (72 to 144 atoms): 1,924 to 10,924 s each on 32 vCPUs (AMD EPYC, Intel Xeon).", "r²SCAN bands of the doped cell in VASP (144 atoms): 6,642 s on 32 vCPUs (AMD EPYC).", "r²SCAN bands of the undoped cell in VASP (144 atoms): 2,876 s on 32 vCPUs (AMD EPYC).", "TASK bands of the doped cell in VASP (144 atoms): 5,738 s on 32 vCPUs (AMD EPYC).", "TASK bands of the undoped cell in VASP (144 atoms): 2,853 s on 32 vCPUs (AMD EPYC).", "LAK bands of the doped cell in VASP (144 atoms): 6,277 s on 32 vCPUs (AMD EPYC).", "LAK bands of the undoped cell in VASP (144 atoms): 3,150 s on 32 vCPUs (AMD EPYC).", "r²SCAN+rVV10 stress of the doped cell in VASP (144 atoms): 10,004 s on 32 vCPUs (AMD EPYC).", "r²SCAN+rVV10 stress of the undoped cell in VASP (144 atoms): 5,462 s on 32 vCPUs (AMD EPYC)."]}